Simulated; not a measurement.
{"formula": "YNi12B6", "space_group": "R-3m", "property": "electric field gradients and quadrupole couplings", "method": {"name": "r²SCAN", "program": "our DFT code", "known_error": "In our tests on 74 crystals, 83 quadrupole couplings of various elements lay typically 10% from the measured ones, and within 25% four times in five, though small ones can be far off."}, "notes": ["The gradients are for atoms at rest. Vzz is the tensor's principal value of largest size. A coupling is the size of eQVzz/h, for the isotope's tabulated quadrupole moment Q (Stone, IAEA, INDC(NDS)-0833, 2021). A site's number counts its element's sites in the structure's order."], "caution": "Some of these results are doubtful; see the notes after them.", "values": {"sites": {"Y": {"Vzz_1e21_V_per_m2": -3.43, "asymmetry": 0.0}, "Ni1": {"Vzz_1e21_V_per_m2": 2.44, "asymmetry": 0.67, "isotope": "61Ni", "quadrupole_coupling_size_MHz": 9.57, "highest_NQR_line_MHz": 5.13}, "Ni2": {"Vzz_1e21_V_per_m2": -2.79, "asymmetry": 0.68, "isotope": "61Ni", "quadrupole_coupling_size_MHz": 10.9, "highest_NQR_line_MHz": 5.88}, "B": {"Vzz_1e21_V_per_m2": 0.6, "asymmetry": 0.46, "Vzz_axis": "at 81° to its shortest bond (to Ni)", "isotope": "11B", "quadrupole_coupling_size_MHz": 0.589, "highest_NQR_line_MHz": 0.305}}}, "structure": {"cell": {"a": 9.417, "c": 7.316}, "sites": [["Y", "3a", 0, 0, 0], ["Ni", "18g", 0.3695, 0, 0.5], ["Ni", "18h", 0.0889, 0.9111, 0.365], ["B", "18h", 0.1451, 0.8549, 0.6199]], "relaxed_in": "r²SCAN", "starting_structure": "a calculated one from the Materials Project"}, "ground_state": {"method": "r²SCAN", "program": "our DFT code", "energy_above_hull_meV_per_atom": 0, "magnetic_order": "none"}, "notes_on_the_results": {"notes": ["By Löwdin's projections, B's p orbital along the axis of Vzz holds 0.93 electrons, and the two across it 0.96 each on average. These counts move charge from anions to cations, so they compare only between sites with like neighbours, and to about 0.03 electron. In our tests an imbalance of under 0.2 electron followed the gradient poorly.", "The gradient at Ni1 and Ni2 is less sure than the known error says. In our repeats of gradients over 0.3 × 10²¹ V/m² that passed our other checks, our DFT code's and VASP's sizes differed by over a quarter at 17 of 48 sites of Ni and 12 of 44 of Ir, against 4% of all others.", "At Y, Ni1 and Ni2, a coarser mesh of k-points may change the gradient by up to a quarter, or by 0.04 × 10²¹ V/m² where it is small."]}, "run_times": {"this_property": ["Our DFT code, r²SCAN single point with electric field gradients, 2 runs (19 atoms): 12 s (540 k-points) and 17 s (11×11×11 k-mesh) on 16 vCPUs (AMD EPYC).", "Our DFT code, r²SCAN single point (19 atoms, 540 k-points): 15 s on 16 vCPUs (AMD EPYC).", "Together these used 12 vCPU-minutes."]}}